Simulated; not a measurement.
{"formula": "La2Zr2O7", "space_group": "Fd-3m", "property": "surface energy and band edges", "of": {"face": "(1 1 0)", "terminations": ["2 O, with LaZr at 0.33 Å beneath it as cut", "LaZrO3, with 2 O at 1.58 Å beneath it as cut"]}, "method": {"name": "r²SCAN on a slab", "program": "dft"}, "notes": ["The cut breaks 9.7 La–O (2.34 to 2.64 Å) and 7.3 Zr–O (2.11 Å) bonds per nm², for the two new faces together.", "The slab's two sides differ, so its energy and stress are their means, and any pair of numbers is in the order of the terminations.", "The slab is bare and stoichiometric. A learned potential (PET-OMat) chose its cut.", "The remaining notes are on the crystal's structure and ground state.", "The gap in r²SCAN is typically 20 to 30% too narrow, by our tests."], "caution": "Some of these results are doubtful; see the notes after them.", "values": {"mean_surface_energy_J_per_m2": null, "ionisation_energy_eV": null, "electron_affinity_eV": null}, "structure": {"origin_choice": 2, "cell": {"a": 10.814}, "sites": [["La", "16c", 0, 0, 0], ["Zr", "16d", 0.5, 0.5, 0.5], ["O", "8a", 0.125, 0.125, 0.125], ["O", "48f", 0.4184, 0.125, 0.125]], "relaxed_in": "r²SCAN", "starting_structure": "a measured one from the Crystallography Open Database", "slab": {"atoms": 110, "thickness_A": 19.1, "surface_cell": {"a": 7.65, "b": 10.81, "gamma": 90.0}}}, "ground_state": {"method": "r²SCAN", "program": "dft", "energy_above_hull_meV_per_atom": 0, "magnetic_order": "none"}, "notes_on_the_results": {"notes": ["As cut, the slab has an electric field inside, from a polar cut or from charge that passes between its sides, and it wasn't relaxed. Another termination of this face needn't have one. Such a field tilts a slab's levels, and makes its energy depend on its thickness. So its figures are unreliable, and none is given as a value.", "The remaining notes are on the crystal's structure and ground state.", "Learned potentials relaxed some other structures of this formula and put them higher, and DFT didn't calculate them, so one may still be lower."], "on_the_method": {"known_error": "None applies, since it gives no value."}}, "run_times": {"this_property": ["The learned potential PET-OMat, first guess at the structure, which DFT may not use (22 atoms): 8 s on 4 vCPUs (AMD EPYC).", "The learned potential PET-OMat, screening and relaxations of candidate slabs, 7 runs: from 75 s (at most 128 atoms, 1 face) to 5.2 min (at most 200 atoms, 1 face) on 16 vCPUs, summing to 18 min.", "r²SCAN single point, 23 runs: from 14 s (22 atoms, 66 k-points) to 77 min (176 atoms, 6 k-points, cell with vacuum) on 16 vCPUs, summing to 4.3 h.", "r²SCAN single point, 6 runs (22 atoms): from 7 s (36 k-points) to 28 s (90 k-points) on 4 vCPUs (AMD EPYC), summing to 94 s.", "r²SCAN single point, 8 runs (cell with vacuum): from 29 min (132 atoms, 40 k-points) to 2.8 h (176 atoms, 32 k-points) on 32 vCPUs (AMD EPYC), summing to 7.7 h.", "r²SCAN relaxation in a fixed cell, 2 runs (3 k-points, cell with vacuum): 12 min (110 atoms, 6 steps) and 52 min (176 atoms, 9 steps) on 16 vCPUs (AMD EPYC).", "r²SCAN single point with band energies (176 atoms, 6 k-points, bands at 10 k-points, cell with vacuum): 36 min on 16 vCPUs (AMD EPYC).", "r²SCAN single point with band energies, 2 runs (22 atoms, bands at 1 k-point): 3 s (16 k-points) and 6 s (3×3×3 k-mesh) on 4 vCPUs (AMD EPYC).", "HSE06 single point (22 atoms, 16 k-points): 33 s on 16 vCPUs (Intel Xeon).", "HSE06 single point (110 atoms, 2 k-points, cell with vacuum): 96 min on 32 vCPUs (Intel Xeon).", "Together these used 400 vCPU-hours.", "These runs were for 11 cuts of its faces together."]}}